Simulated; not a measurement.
{"formula": "Mg2VO3", "space_group": "Immm", "property": "lattice thermal conductivity", "of": {"temperature_K": 300}, "method": {"name": "the phonons' Boltzmann equation with three-phonon, four-phonon and isotope scattering but none by spins, and wave-like tunnelling between branches, on forces from r²SCAN+U", "program": "The DFT code, phono3py 4.13 and FourPhonon 1.3, with our own scripts for the force constants", "known_error": "In our test of r²SCAN near 300 K on 44 crystals that are bonded in three dimensions, it lay typically 13% above single crystals' measured values and 50% above polycrystals', and one in ten was off by a factor of 2. None of those was a metal or a magnet, or held hydrogen."}, "notes": ["The crystal is taken as perfectly ordered, and any mixing of its elements on one kind of site, as in a solid solution, would usually lower the conductivity, and greatly if their masses differ widely.", "The conductivity is a mean over directions, for the perfect lattice as it is at 0 K, whether or not that survives to this temperature.", "The force constants were fitted to the forces in 76 randomly displaced supercells, with Born charges found by perturbation theory with PBEsol+U, on the crystal as relaxed in that, with a U of 2.4 eV on V.", "The strongest bonds set the cubic forces' share, which says little of a loosely held atom.", "The carriers' medians are weighted by the heat that each mode carries, and that of the free path needn't be the product of the other two. These medians follow whichever modes still carry the heat, so more scattering can raise them.", "Branches are counted from the lowest at each wavevector.", "The phonons' mesh has 2,210 wavevectors, and a listed mode's share of the heat is that of all its equivalent wavevectors together. The modes nearest Γ also stand for the longer waves that the mesh misses, so their shares, and those of the lowest frequencies, depend on the mesh.", "Tunnelling between branches is in the conductivity, and is left out of the shares of the heat and of the medians.", "The grains' walls are taken to scatter every phonon. The values by axis within one grain have the bulk crystal's tunnelling.", "An element's sites are numbered in the order in which the structure lists them.", "The heat capacity and the diffusivity too are the vibrations' alone.", "Wavevectors q are in the reciprocal axes of the conventional cell.", "The remaining notes are on the crystal's structure and ground state.", "In our tests on oxides, the gap in r²SCAN with a U missed measured ones by 0.5 eV on average, and was about as often too wide as too narrow.", "r²SCAN+U can choose the wrong magnetic order, or give one to a crystal that really has none."], "caution": "The crystal's structure or ground state is in some doubt; see the notes after the results.", "values": {"conductivity_W_per_m_K": 35, "conductivity_by_axis_W_per_m_K": {"a": 39, "b": 35, "c": 31}, "isotopically_pure_conductivity_W_per_m_K": 37, "conductivity_in_100_nm_grains_W_per_m_K": 19, "conductivity_by_axis_within_one_100_nm_grain_W_per_m_K": {"a": 22, "b": 18, "c": 16}, "frequency_below_which_heat_is_carried_in_100_nm_grains_cm-1": {"50%": 202, "90%": 366}, "percent_of_heat_by_the_lowest_three_branches_in_100_nm_grains": 66, "lattice_thermal_diffusivity_mm2_per_s": 11, "isochoric_heat_capacity_MJ_per_m3_K": 3.27, "heat_carriers": {"median_free_path_nm": 56, "median_speed_km_per_s": 5.1, "median_lifetime_ps": 11, "percent_of_heat_capacity_that_carries_half_the_heat": 1.2}, "frequency_below_which_heat_is_carried_cm-1": {"50%": 133, "90%": 315}, "percent_of_heat_by_frequency_cm-1": {"0 to 50": 16, "50 to 100": 23, "100 to 150": 16, "150 to 200": 14, "200 to 250": 11, "250 to 300": 7, "300 to 350": 6, "350 to 400": 3, "over 400": 4}, "percent_of_heat_by_branch": {"1": 40, "2": 22, "3": 18, "4": 3, "5": 2, "6": 4, "7 to 18": 11}, "modes_that_carry_the_most_heat": [{"branch": 1, "at": "q = (0, 1/13, 0)", "equivalent_wavevectors": 2, "frequency_cm-1": 32, "speed_km_per_s": 5.2, "lifetime_ps": 540, "percent_of_heat": 4.4}, {"branch": 1, "at": "q = (1/17, 0, 0)", "equivalent_wavevectors": 2, "frequency_cm-1": 35, "speed_km_per_s": 5.3, "lifetime_ps": 420, "percent_of_heat": 4.0}, {"branch": 2, "at": "q = (0, 1/13, 0)", "equivalent_wavevectors": 2, "frequency_cm-1": 32, "speed_km_per_s": 5.2, "lifetime_ps": 460, "percent_of_heat": 3.8}, {"branch": 1, "at": "q = (0, 0, 1/5)", "equivalent_wavevectors": 2, "frequency_cm-1": 38, "speed_km_per_s": 5.2, "lifetime_ps": 320, "percent_of_heat": 3.4}, {"branch": 1, "at": "q = (1/17, 0, 1/5)", "equivalent_wavevectors": 4, "frequency_cm-1": 52, "speed_km_per_s": 5.2, "lifetime_ps": 190, "percent_of_heat": 3.2}, {"branch": 2, "at": "q = (1/17, 0, 1/5)", "equivalent_wavevectors": 4, "frequency_cm-1": 53, "speed_km_per_s": 5.2, "lifetime_ps": 150, "percent_of_heat": 2.5}, {"branch": 1, "at": "q = (1/17, 1/13, 1/5)", "equivalent_wavevectors": 8, "frequency_cm-1": 61, "speed_km_per_s": 5.2, "lifetime_ps": 76, "percent_of_heat": 2.2}, {"branch": 3, "at": "q = (1/17, 1/13, 0)", "equivalent_wavevectors": 4, "frequency_cm-1": 77, "speed_km_per_s": 8.6, "lifetime_ps": 35, "percent_of_heat": 1.4}], "heat_capacity_weighted_anharmonic_linewidth_percent_of_frequency": 0.64, "cubic_forces_at_classical_thermal_displacements_percent_of_harmonic": 14, "four_phonon_percent_of_heat_carrying_phonons_scattering": 7, "tunnelling_percent_of_conductivity": 1}, "structure": {"cell": {"a": 2.973, "b": 4.262, "c": 9.061}, "sites": [["Mg", "4i", 0, 0, 0.3336], ["V", "2a", 0, 0, 0], ["O", "2d", 0.5, 0, 0.5], ["O", "4j", 0.5, 0, 0.1734]], "relaxed_in": "r²SCAN+U (U = 1 eV on V)", "starting_structure": "a calculated one from the Open Quantum Materials Database"}, "ground_state": {"method": "r²SCAN+U", "program": "dft", "energy_above_hull_meV_per_atom": 5, "magnetic_order": "antiferromagnetic"}, "notes_on_the_results": {"notes": ["The forces are those of the antiferromagnetic state that was calculated, at 0 K. Its spins then have less symmetry than the crystal, so the fit averages the force constants over their domains, and misses the harmonic forces by 0.7%. Heat that the spins carry is left out, and so is their scattering of phonons. That scattering would lower the lattice's part, above all where the spins are disordered. In our test at 300 K, MnF₂, MnO and MnTe, and NiO and Fe₂O₃ with a U, came out at 0.7 to 1.4 times their measured conductivities, but Cr₂O₃ at 3.4 times.", "The conductivity would be 9% higher without four-phonon scattering, and 1% lower in the relaxation-time approximation.", "Our own correction for the longest sound waves, which phono3py's mesh samples poorly, gives 12% of the conductivity.", "By the fitted force constants, the lowest optical mode at Γ is 271 cm⁻¹, moving the atoms mostly along a, with 52% of its kinetic energy on V and 42% on Mg; and the lowest mode of the waves that double the cell, at the zone-boundary point q = (0, 0, 1), is 179 cm⁻¹, moving the atoms mostly along a, with 70% of its kinetic energy on V and 22% on O (13% on O1).", "A separate calculation of its harmonic spectrum, by frozen waves, found no imaginary mode at its own wavevectors.", "The remaining notes are on the crystal's structure and ground state.", "The lowest calculated mixture of competing phases rests on the fitted energy of V, with which that metal's compounds are usually off by 0.1 eV for each of its atoms, and seldom by over 0.3. Alloys and other metal-rich compounds of V are left out in r²SCAN+U, and one of them might lower the mixture."]}, "run_times": {"this_property": ["Drawing of randomly displaced supercells: 2 s on 4 vCPUs (AMD EPYC).", "r²SCAN+U single point, 72 runs (spin-polarised): from 9 s (48 atoms, 2×2×2 k-mesh) to 32 s (48 atoms, 12 k-points) on 16 vCPUs (AMD EPYC), summing to 20 min.", "r²SCAN+U single point, 8 runs (36 atoms, spin-polarised): from 17 s (2×2×2 k-mesh) to 23 s (9 k-points) on 4 vCPUs (AMD EPYC), summing to 2.6 min.", "PBEsol+U single point, 2 runs (12 atoms, spin-polarised): 8 s (100 k-points) and 18 s (7×7×7 k-mesh) on 4 vCPUs (AMD EPYC).", "PBEsol+U relaxation (12 atoms, 100 k-points, spin-polarised, 5 steps): 5 s on 16 vCPUs (AMD EPYC).", "PBEsol+U single point with band energies (12 atoms, 7×7×7 k-mesh, bands at 151 k-points, spin-polarised): 13 s on 16 vCPUs (AMD EPYC).", "PBEsol+U single point with band energies (12 atoms, 7×7×7 k-mesh, bands at 10 k-points, spin-polarised): 16 s on 4 vCPUs (AMD EPYC).", "PBEsol+U DFPT permittivity and Born charges with their ground state (12 atoms, 135 k-points, 240-point k-mesh for the field's response in a reduced basis, 896-point k-mesh for the sum of the electric susceptibility, spin-polarised): 2.9 min on 16 vCPUs (AMD EPYC).", "phono3py and FourPhonon, phonon Boltzmann transport with three-phonon scattering and randomly sampled four-phonon processes, after a fit of force constants to given forces (6 atoms, 2,210 three-phonon q-points): 5.3 min on 16 vCPUs (AMD EPYC).", "Together these used 7.8 vCPU-hours."]}}